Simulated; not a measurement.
{"formula": "Sr3ZnNb2O9", "space_group": "P-3m1", "property": "effective masses", "method": {"name": "r²SCAN without spin–orbit coupling or phonons, as the bare bands' conductivity masses, averaged over each edge's carriers at 300 K", "program": "The DFT code and BoltzTraP2 26.3.1", "known_error": "In our tests against HSE06 with spin–orbit coupling, r²SCAN's mean masses were 8% off for the electrons of 12 semiconductors and 13% off for the holes of nine, which were mostly too light."}, "notes": ["A carrier's mass is the harmonic mean over directions.", "The distance to the next band is the least at one k-point, among the states within 0.1 eV of the edge.", "Coordinates of k are in the reciprocal axes of the conventional cell.", "The remaining notes are on the crystal's structure and ground state.", "In a wide-gap oxide of Ti, V, Nb, Ta, Mo or W, the gap in r²SCAN is typically 0 to 15% below the measured edge of absorption, by our tests."], "caution": "Some of these results are doubtful; see the notes after them.", "structure": {"cell": {"a": 5.671, "c": 6.971}, "sites": [["Sr", "1a", 0, 0, 0], ["Sr", "2d", "1/3", "2/3", 0.3349], ["Zn", "1b", 0, 0, 0.5], ["Nb", "2d", "1/3", "2/3", 0.8208], ["O", "3e", 0.5, 0, 0], ["O", "6i", 0.1697, 0.8303, 0.6733]], "relaxed_in": "r²SCAN", "starting_structure": "a calculated one from the Materials Project"}, "values": {"electron_mass_mₑ": 0.97, "electron_masses_by_direction_mₑ": {"in the ab plane": 0.84, "along c": 1.4}, "electron_density_of_states_mass_mₑ": 0.97, "effective_density_of_conduction_states_at_300_K_per_cm3": 2.4e+19, "conduction_bottom_at": "Γ", "distance_to_the_next_conduction_band_eV": 0.13, "hole_mass_mₑ": 1.0, "hole_masses_by_direction_mₑ": {"in the ab plane": 0.97, "along c": 1.1}, "hole_density_of_states_mass_mₑ": 7.6, "effective_density_of_valence_states_at_300_K_per_cm3": 5.2e+20, "valence_top_at": "near k = (0.36, 0, 0.22)", "distance_to_the_next_valence_band_eV": 0.0}, "ground_state": {"method": "r²SCAN", "program": "dft", "energy_above_hull_meV_per_atom": 0, "magnetic_order": "none"}, "notes_on_the_results": {"notes": ["HSE06 puts the valence top at A, so the holes' masses may differ from these."]}, "run_times": {"this_property": ["r²SCAN single point with band energies, 2 runs (15 atoms, 4×4×4 k-mesh): 10 s (bands at 1 k-point) and 14 s (bands at 38 k-points) on 4 vCPUs (AMD EPYC).", "r²SCAN single point with band energies, 5 runs (15 atoms, 4×4×4 k-mesh): from 8 s (bands at 263 k-points) to 17 s (bands at 320 k-points) on 16 vCPUs (AMD EPYC), summing to 54 s.", "BoltzTraP2, band interpolation and Boltzmann transport (15 atoms, 8 bands, 751 irreducible k-points): 26 s on 4 vCPUs (AMD EPYC).", "Together these used 18 vCPU-minutes."]}}